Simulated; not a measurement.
{"step": "Si–Si + HCl → Si–Cl + H–Si", "site": "one of the stack's own Si–Si bonds", "place": "0.2 Å into the amorphous SiO₂ from interface 2, Si(001) under SiO₂", "stack": "SiO₂ on Si(001)", "series": ["the reactions of one bond (at Si6–Si144, one of the stack's own Si–Si bonds) in a stack of SiO₂ on Si(001), by the reagent"], "model": "The clean cell has 258 atoms and is 12.2 × 12.2 Å in the plane. It repeats 18 Å of Si and 12 Å of amorphous SiO₂, with no vacuum. In the plane the Si has r²SCAN's lattice constant (a = 5.444 Å). The film is one small, fully bonded network of about 2.3 g/cm³, which stands in for the glass. The channel's atoms with one, two and three bonds to O number 2, 6 and 2 at interface 1, and 4, 5 and 2 at interface 2. The cell is one of 48 networks that were annealed by switching bonds under a model of springs, with six H atoms on chosen sorts of site. The learned potential PET-MAD relaxed the lowest, and r²SCAN chose among eight for a low energy, a clean gap, a small field in the channel and a usual density. The cell was aged until 47 anneals and pushes with PET-MAD proposed nothing that r²SCAN put 0.01 eV lower. r²SCAN then relaxed its atoms and its period. A real interface has many local structures, and this is only one.", "method": "Plane-wave PAW DFT in our DFT code, with waves that fade out about a cutoff of 510 eV and end at 561, the one k-point (¼, ¼, ¼) and 0.01 eV of Gaussian smearing. A model of springs sketched routes for this step, with its possible partners and the sides from which they meet. PET-MAD and another learned potential followed those, and proposed 2 routes. The meta-GGA r²SCAN took a single point at each one's top, and relaxed the ends of each, with all atoms free in a fixed lattice. It ran a climbing-image nudged elastic band of five inner images on 2 of them, and the one with about the lowest top is given, with a preference for the named bonds and for low ends. The screened hybrid HSE06 then relaxed that route's ends and band again. The values in the double range-separated hybrid HISS are single points on HSE06's structures. The values in r²SCAN+rVV10 and the GGA RPBE are single points on r²SCAN's structures. The periodic images of each stage's fitted dipole are removed by this study's own model of layered dielectrics. Every functional's start, top and end were solved with a search for lower electronic states. This is one step at one site of one model, and another mechanism can be lower. The energies have no vibrations, tunnelling or temperature.", "known_errors": "Against 10 measured activation energies of H₂'s reaction with dangling bonds and of the H's loss, with zero-point terms, HSE06 was 0.35 eV off on average (16% of their size). That missed our marks, but beat predicting no change between like cases. The others' mean misses were: HISS 0.36 eV (17%), r²SCAN 0.39 eV (18%). At the Si and Ge of a channel, its barriers counted from H₂ in the gas were on average 0.33 eV too low (21%), and its energies to free an H atom 0.48 eV too high (18%). Some of the measured barriers count from H₂ dissolved in the oxide, which could move that first error by 0.1 eV (6%) either way. Those are all in Si, SiGe, SiC or SiO₂, and no other material's, passivant's or step's energy was checked. In 162 cases drawn at random, a wider search from another seed found a top over 0.1 eV lower in r²SCAN for 11, by up to 1.05 eV (65% of its barrier). In 124 cases, VASP's r²SCAN barrier on the same structures differed by 0.01 eV on average (0.9%).", "notes": ["In HSE06 and r²SCAN the program warned that an end may lie above its minimum, which would make the barrier from it too low.", "In HSE06 the path passes a well of at least 0.68 eV, so it is more than one step, and only one of its tops was climbed.", "In HSE06 the path dips at least 0.06 eV under its end on that side of the top, so the barrier from that dip is higher.", "In r²SCAN the path passes a well of at least 0.79 eV, so it is more than one step, and only one of its tops was climbed.", "In r²SCAN the path dips at least 0.10 eV under its end on that side of the top, so the barrier from that dip is higher."], "conventions": "The reaction energy is the end's less the start's. Each is this route's own local minimum, with the reactants or the products side by side, and their lowest form can lie well under it. Atoms keep their numbers in the clean stack, but for added ones and the site's own H, which follow those, and z runs across the layers. Each near atom is given in one periodic image, so a bond may cross the cell's edge. An IAO charge is an atom's charge in our DFT code's intrinsic atomic orbitals.", "bonds_in_HSE06": {"broken": ["Si6–Si144", "Cl259–H260"], "formed": ["Si6–Cl259", "Si144–H260"]}, "barrier_eV": {"HSE06": 2.7, "HISS": 2.92, "r²SCAN": 2.64, "r²SCAN+rVV10": 2.62, "RPBE": 2.6}, "reverse_barrier_eV": {"HSE06": 0.89, "HISS": 1.03, "r²SCAN": 0.86, "r²SCAN+rVV10": 0.85, "RPBE": 0.75}, "reaction_energy_eV": {"HSE06": 1.81, "HISS": 1.89, "r²SCAN": 1.78, "r²SCAN+rVV10": 1.77, "RPBE": 1.85}, "eV over the neutral site alone and HCl in the gas": {"start": {"HSE06": 0.42, "HISS": 0.32, "r²SCAN": 0.18, "r²SCAN+rVV10": -0.1, "RPBE": 0.97}, "top": {"HSE06": 3.12, "HISS": 3.24, "r²SCAN": 2.82, "r²SCAN+rVV10": 2.52, "RPBE": 3.57}, "end": {"HSE06": 2.23, "HISS": 2.22, "r²SCAN": 1.96, "r²SCAN+rVV10": 1.67, "RPBE": 2.82}}, "agreement_of_the_functionals": {"spread_of_the_barrier": "0.32 eV, or 12% of HSE06's barrier", "all_give_the_reaction_energy_one_sign": true}, "paths": {"HSE06": {"distance_along_it_angstrom": [0.0, 2.16, 4.1, 7.29, 9.5, 12.05, 14.55], "uncorrected_energy_eV": [0.0, 0.1, 0.29, 2.69, 1.75, 2.43, 1.81], "lengths_angstrom": {"Si6–Si144": [2.35, 2.35, 2.34, 2.59, 3.24, 3.51, 3.19], "Si6–Cl259": [5.66, 5.63, 5.45, 3.56, 3.38, 2.59, 2.13], "Si144–H260": [5.13, 4.1, 3.02, 1.77, 1.76, 2.37, 1.5], "Cl259–H260": [1.29, 1.28, 1.28, 1.67, 2.53, 2.44, 2.61]}}, "r²SCAN": {"distance_along_it_angstrom": [0.0, 1.84, 4.32, 7.31, 9.28, 12.03, 14.53], "uncorrected_energy_eV": [0.0, 0.08, 0.34, 2.64, 1.67, 2.46, 1.78], "lengths_angstrom": {"Si6–Si144": [2.34, 2.35, 2.34, 2.57, 3.2, 3.48, 3.18], "Si6–Cl259": [5.65, 5.62, 5.38, 3.59, 3.58, 2.59, 2.15], "Si144–H260": [5.13, 4.65, 2.96, 1.78, 1.66, 2.35, 1.5], "Cl259–H260": [1.3, 1.28, 1.28, 1.69, 2.57, 2.45, 2.63]}}}, "hydrogen's_vibrations_in_r²SCAN": {"moving_atoms_with_all_others_held": ["H260"], "harmonic_modes_per_cm": {"start": [449, 556, 2608], "top": ["818i", 885, 1161], "end": [757, 989, 2071]}, "zero_point_energy_to_add_eV": {"barrier": {"H": -0.097, "D": -0.069}, "reverse_barrier": {"H": -0.11, "D": -0.078}, "reaction_energy": {"H": 0.013, "D": 0.009}}}, "rates": {"about": "Estimates as (kT/h) exp(−barrier/kT), with any zero-point term above, and with no entropy or tunnelling. They are for atoms that already lie as at that end, so the supply of a reactant isn't in them. A barrier under 0.15 eV has none, nor has a path with no top between its ends, or an end that is held or that lies over a dip. The isotope ratio is from the harmonic partition functions of the modes above. An error of 0.1 eV is a factor of 18 at 125 °C, and of 6 at 400 °C.", "forward at 125 °C": {"log10_per_second": {"HSE06": -20.0, "HISS": -22.8, "r²SCAN": -19.3, "r²SCAN+rVV10": -19.0, "RPBE": -18.8}, "spread_in_decades": 4.0, "rate_over_that_with_D_for_every_moving_H": 2.8}, "forward at 400 °C": {"log10_per_second": {"HSE06": -6.3, "HISS": -8.0, "r²SCAN": -5.9, "r²SCAN+rVV10": -5.7, "RPBE": -5.6}, "spread_in_decades": 2.4, "rate_over_that_with_D_for_every_moving_H": 2.0}, "reverse at 125 °C": {"log10_per_second": {"HSE06": 3.0, "HISS": 1.3}, "spread_in_decades": 1.7, "rate_over_that_with_D_for_every_moving_H": 2.7}, "reverse at 400 °C": {"log10_per_second": {"HSE06": 7.3, "HISS": 6.3}, "spread_in_decades": 1.0, "rate_over_that_with_D_for_every_moving_H": 1.9}}, "electrons_in_HSE06": {"gap of Si, eV": 1.13, "start": {"iao_charges": {"Cl259": -0.23, "H260": 0.23, "Si6": 0.47, "Si144": 1.45}}, "top": {"iao_charges": {"Cl259": -0.28, "H260": 0.09, "Si6": 0.56, "Si144": 1.5}}, "end": {"iao_charges": {"Cl259": -0.29, "H260": -0.22, "Si6": 0.78, "Si144": 1.64}}}, "ends_in_HSE06": {"start": [{"atom": "Cl259", "bonds_angstrom": {"H260": 1.295}}, {"atom": "H260", "bonds_angstrom": {"Cl259": 1.295}}, {"atom": "Si6", "bonds_angstrom": {"O185": 1.679, "Si18": 2.344, "Si144": 2.345, "Si16": 2.349}, "bond_angles_degrees": [106.4, 107.7, 108.7, 109.1, 111.0, 113.7]}, {"atom": "Si144", "bonds_angstrom": {"O209": 1.63, "O206": 1.632, "O184": 1.641, "Si6": 2.345}, "bond_angles_degrees": [104.7, 108.4, 108.6, 110.4, 110.5, 114.0]}], "end": [{"atom": "Cl259", "bonds_angstrom": {"Si6": 2.129}}, {"atom": "H260", "bonds_angstrom": {"Si144": 1.495}}, {"atom": "Si6", "bonds_angstrom": {"O185": 1.658, "Cl259": 2.129, "Si18": 2.364, "Si16": 2.368}, "bond_angles_degrees": [83.8, 86.6, 91.6, 110.3, 130.7, 160.7]}, {"atom": "Si144", "bonds_angstrom": {"H260": 1.495, "O184": 1.613, "O209": 1.616, "O206": 1.62}, "bond_angles_degrees": [100.1, 104.5, 109.7, 110.5, 115.2, 115.8]}]}, "near_atoms_in_HSE06_angstrom": {"start": {"H260": [1.69, -2.88, -3.18], "Cl259": [2.05, -2.28, -2.09], "Si144": [0.04, 1.31, -0.73], "Si6": [-1.51, 0.88, 0.97], "O206": [0.0, 0.08, -1.8], "O184": [1.57, 1.55, -0.19], "Si18": [-0.55, -0.77, 2.34], "Si9": [0.58, -2.45, 1.21], "O185": [-2.99, 0.32, 0.4], "O187": [-1.23, -2.29, -2.29], "Si161": [-0.93, -0.79, -2.79], "O209": [-0.52, 2.65, -1.46], "O188": [-0.22, -3.09, -0.08], "Si10": [2.74, 1.92, 0.94], "Si174": [-1.42, -3.36, -1.11], "O250": [-2.4, -0.15, -2.83], "Si16": [-1.77, 2.84, 2.23], "H137": [3.5, -1.49, -0.24], "O217": [-2.84, -3.33, -0.33], "O248": [-0.27, -0.81, -4.26], "Si5": [-4.48, -0.21, 0.91], "Si170": [-0.6, 3.39, -2.9], "Si26": [-2.33, -1.47, 3.69], "O179": [0.92, 3.5, -3.43], "Si25": [-3.66, 2.25, 3.52], "O214": [3.43, -1.59, -4.91], "O244": [1.48, -3.42, -4.85], "O228": [0.44, -5.44, -3.65], "Si146": [2.34, -2.4, -5.78], "O233": [3.86, -4.65, -2.98], "Si175": [1.21, -5.02, -4.98]}, "top, those over 0.1 Å from the start": {"H260": [0.0, 0.0, 0.0], "Cl259": [1.28, -0.89, -0.61], "Si144": [0.12, 1.49, -0.94], "Si6": [-1.46, 0.74, 0.97], "O206": [-0.16, 0.6, -2.28], "O184": [1.6, 1.87, -0.37], "Si18": [-0.49, -0.9, 2.35], "Si9": [0.67, -2.6, 1.24], "O185": [-2.93, 0.24, 0.37], "O187": [-1.04, -2.04, -2.05], "Si161": [-0.99, -0.66, -2.88], "O209": [-0.67, 2.86, -1.33], "O188": [-0.14, -3.34, 0.0], "Si10": [2.77, 1.97, 0.82], "Si174": [-1.33, -3.29, -1.08], "O250": [-2.54, -0.24, -2.86], "Si16": [-1.7, 2.79, 2.17], "H137": [3.58, -2.0, -0.21], "O248": [-0.42, -0.87, -4.37], "Si170": [-0.7, 3.49, -2.84], "O179": [0.85, 3.51, -3.29], "Si25": [-3.6, 2.18, 3.47], "O214": [3.33, -1.55, -4.85]}, "end, those over 0.1 Å from the start": {"H260": [-0.18, 0.94, 0.36], "Cl259": [-2.02, -0.76, -0.35], "Si144": [0.45, 1.24, -0.97], "Si6": [-1.89, 0.74, 1.15], "O206": [0.3, -0.03, -1.97], "O184": [1.95, 1.59, -0.5], "Si18": [-0.63, -0.82, 2.4], "O185": [-3.52, 0.87, 0.91], "O187": [-1.05, -2.41, -2.42], "Si161": [-0.74, -0.89, -2.9], "O209": [-0.4, 2.49, -1.54], "O188": [-0.14, -3.19, -0.15], "Si10": [2.87, 1.94, 0.84], "Si174": [-1.35, -3.43, -1.19], "O250": [-2.18, -0.19, -3.05], "H137": [3.29, -1.61, -0.37], "O217": [-2.79, -3.49, -0.4], "O248": [-0.07, -0.92, -4.36], "Si5": [-4.83, -0.15, 1.1], "Si170": [-0.53, 3.32, -2.94], "O228": [0.53, -5.5, -3.66]}}, "other_routes_in_r²SCAN": ["Its top lies 0.00 eV over the given one's, and in it Si144–H260 also forms."], "run_times": ["r²SCAN relaxation in our DFT code (258 atoms): 66 s on 16 vCPUs (AMD EPYC).", "r²SCAN single point with a search for lower states in our DFT code, 4 runs (258 to 260 atoms): 96 to 143 s each on 16 vCPUs (AMD EPYC).", "sketches of the reaction's routes from a model of springs: 3 s on 2 vCPUs (AMD EPYC).", "searches for saddles and their ends with a learned potential, and not DFT (260 atoms): 39 s on one shared H100.", "r²SCAN single point in our DFT code, 2 runs (260 atoms): 31 to 34 s each on 16 vCPUs (AMD EPYC).", "r²SCAN relaxation of a reaction's end in our DFT code, 6 runs (260 atoms): 57 to 97 s each on 16 vCPUs (AMD EPYC).", "search of the reaction's routes with the learned potential PET-MAD (260 atoms): 1,152 s on 16 vCPUs (AMD EPYC).", "r²SCAN elastic band in our DFT code, 2 runs (260 atoms): 579 to 1,658 s each on 16 vCPUs (AMD EPYC).", "HSE06 relaxation in our DFT code (258 atoms): 20 s on one H100.", "HSE06 single point with a search for lower states in our DFT code, 4 runs (258 to 260 atoms): 34 to 40 s each on one H200.", "HSE06 relaxation of a reaction's end in our DFT code, 2 runs (260 atoms): 209 to 227 s each on 16 vCPUs (AMD EPYC).", "HSE06 elastic band in our DFT code (260 atoms): 174 s on one H200.", "HISS single point with a search for lower states in our DFT code, 4 runs (258 to 260 atoms): 54 to 70 s each on one H200.", "RPBE single point with a search for lower states in our DFT code, 4 runs (258 to 260 atoms): 65 to 91 s each on 16 vCPUs (AMD EPYC).", "r²SCAN+rVV10 single point with a search for lower states in our DFT code, 4 runs (258 to 260 atoms): 89 to 103 s each on 16 vCPUs (AMD EPYC).", "r²SCAN displacements of hydrogen in our DFT code, 3 runs (260 atoms): 132 to 142 s each on 16 vCPUs (AMD EPYC)."]}